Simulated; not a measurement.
{"material": "CdS₀.₁₂₅Se₀.₈₇₅/InP₀.₅₆₂₅Sb₀.₄₃₇₅ on GaSb(110)", "family": "junctions between semiconductors of different families", "design": {"substrate": "GaSb", "face": "110", "first": "CdS0.125Se0.875", "second": "InP0.5625Sb0.4375"}, "junction": "CdS₀.₁₂₅Se₀.₈₇₅/InP₀.₅₆₂₅Sb₀.₄₃₇₅ on GaSb(110)", "substrate": "GaSb", "face": "110", "method": "VASP. Each layer is strained to the substrate's lattice and relaxed in r²SCAN+rVV10. Its band edges are HSE06's, plus the shift that spin–orbit coupling gives the valence edge in r²SCAN. A superlattice of the two, relaxed in r²SCAN, lines them up. An alloy's conduction edge is the centre of its lowest unfolded valley. Its valence edge comes from the centre of its cell's three top levels, split again by the standard three-band formula, with its parents' calculated splitting under this strain and the cell's own strength of spin–orbit coupling.", "check_against_measurements": {"summary": "Against 14 measured junctions between families, the barrier for holes missed by 0.38 eV on average and by up to 0.75. Ten have germanium or its tin alloy as one side, six of them from one laboratory, and all ten steps came out too large in size. Only two join a III–V to a II–VI, and both came out about 0.2 eV too small. The other two, with silicon and copper chloride, came out 0.6 eV too small, and silicon-rich layers were left out of these rules after that was seen. Ten were measured on (001), where the offset depends on the interface's make-up, and all were calculated on (110). Barriers for electrons missed by 0.34 on average, their changes were no better than predicting none, and the gaps weren't scored.", "properties": {"barrier for holes": {"bar": "missed, with values 0.38 eV off on average against a bar of 0.34, though its error in a change is 0.17 where predicting no change has 0.49", "least_change_taken_as_resolved": "0.65 eV"}}, "failed": {"barrier for electrons": "an error in a change of 0.34 eV, against a bar of 0.17 and 0.33 for predicting no change"}}, "limits": "The atoms are at rest and the interfaces abrupt. Each layer is taken as coherent and uniform, whether or not it could be grown so. This method's gaps are mostly too small, by up to about 0.3 eV in cubic III–V compounds, 0.5 in cubic II–VI ones and 0.9 in ZnO, so it can close a narrow gap that is really open. Real interfaces between families mix and dope each other, which is left out. Against the centre of the top levels in cells of 256 atoms, in r²SCAN without spin–orbit coupling, an alloy's valence edge was mostly within 0.04 eV, but up to 0.12 too low in alloys of very unlike anions, whose highest, partly localised level lay up to 0.18 above it. The small cell also mixes the valleys, so the conduction edge can lie 0.3 eV above the cell's lowest level, and is then uncertain by about 0.1.", "definition": "A barrier is the step in energy that a carrier meets in passing from the first layer into the second, as the mean of the superlattice's two interfaces. For electrons it is the second layer's conduction edge less the first's, and for holes the first layer's valence edge less the second's.", "barriers_eV": {"HSE06": {"electrons": 0.205, "holes": -1.067}, "HSE06 with spin–orbit coupling": {"electrons": 0.205, "holes": -1.098}}, "alignment_as_calculated": "of type II, with electrons in the first layer and holes in the second, whose edges lie 0.32 eV apart (within the method's error of touching), though its smaller barrier is near enough to zero for the method's error to change the type", "first_layer": {"material": "CdS0.125Se0.875", "cell": "one special quasirandom structure of 32 atoms", "unstrained_a_by_Vegards_law_A": 6.084, "mean_strain_in_plane_percent": 0.41, "strain_along_growth_axis_percent": -0.44, "mean_tensile_stress_in_plane_GPa": 0.3, "mean_bond_lengths_A": {"Cd–S": 2.561, "Cd–Se": 2.649}, "band_gap_eV": {"HSE06": 1.519, "HSE06 with spin–orbit coupling": 1.422}, "HSE06_valleys_above_conduction_edge_eV": {"Γ": [0.0], "L": [1.84, 1.84, 1.9, 1.9], "X": [2.47, 2.47, 2.47], "Δ": [2.58, 2.57, 2.56]}, "splitting_of_top_two_valence_bands_from_its_parents_under_this_strain_eV": 0.025, "small_cells_own_highest_level_above_the_valence_edge_eV": 0.002, "structure_before_relaxing": {"cell_A": [[8.639, 0.0, 0.0], [0.0, 12.218, 0.0], [0.0, 0.0, 8.583]], "symbols": ["Cd", "S", "Cd", "Se", "Cd", "Se", "Cd", "S", "Cd", "Se", "Cd", "Se", "Cd", "Se", "Cd", "Se", "Cd", "Se", "Cd", "Se", "Cd", "Se", "Cd", "Se", "Cd", "Se", "Cd", "Se", "Cd", "Se", "Cd", "Se"], "positions_A": [[0.0, 0.0, 1.073], [0.0, 1.527, 3.219], [2.16, 3.054, 3.219], [2.16, 4.582, 1.073], [0.0, 0.0, 5.364], [0.0, 1.527, 7.51], [2.16, 3.054, 7.51], [2.16, 4.582, 5.364], [0.0, 6.109, 1.073], [0.0, 7.636, 3.219], [2.16, 9.164, 3.219], [2.16, 10.691, 1.073], [0.0, 6.109, 5.364], [0.0, 7.636, 7.51], [2.16, 9.164, 7.51], [2.16, 10.691, 5.364], [4.32, 0.0, 1.073], [4.32, 1.527, 3.219], [6.48, 3.054, 3.219], [6.48, 4.582, 1.073], [4.32, 0.0, 5.364], [4.32, 1.527, 7.51], [6.48, 3.054, 7.51], [6.48, 4.582, 5.364], [4.32, 6.109, 1.073], [4.32, 7.636, 3.219], [6.48, 9.164, 3.219], [6.48, 10.691, 1.073], [4.32, 6.109, 5.364], [4.32, 7.636, 7.51], [6.48, 9.164, 7.51], [6.48, 10.691, 5.364]]}, "structure_after_relaxing": {"cell_A": [[8.639, 0.0, 0.0], [0.0, 12.218, 0.0], [0.0, 0.0, 8.566]], "symbols": ["Cd", "S", "Cd", "Se", "Cd", "Se", "Cd", "S", "Cd", "Se", "Cd", "Se", "Cd", "Se", "Cd", "Se", "Cd", "Se", "Cd", "Se", "Cd", "Se", "Cd", "Se", "Cd", "Se", "Cd", "Se", "Cd", "Se", "Cd", "Se"], "positions_A": [[0.005, 0.068, 1.133], [0.015, 1.552, 3.221], [2.1, 3.049, 3.272], [2.152, 4.559, 1.084], [-0.0, 0.055, 5.293], [0.015, 1.543, 7.488], [2.156, 3.105, 7.434], [2.151, 4.566, 5.338], [0.003, 6.1, 1.069], [0.008, 7.622, 3.227], [2.16, 9.158, 3.212], [2.145, 10.718, 1.079], [0.061, 6.044, 5.353], [0.008, 7.624, 7.479], [2.155, 9.172, 7.496], [2.145, 10.715, 5.346], [4.315, 0.013, 1.075], [4.306, 1.561, 3.22], [6.542, 2.994, 3.217], [6.487, 4.567, 1.087], [4.321, -0.001, 5.35], [4.304, 1.552, 7.488], [6.483, 3.049, 7.492], [6.487, 4.577, 5.339], [4.316, 6.086, 1.075], [4.312, 7.62, 3.227], [6.479, 9.145, 3.217], [6.495, 10.716, 1.079], [4.257, 6.031, 5.348], [4.312, 7.621, 7.48], [6.484, 9.158, 7.491], [6.495, 10.714, 5.346]]}}, "second_layer": {"material": "InP0.5625Sb0.4375", "cell": "one special quasirandom structure of 32 atoms", "unstrained_a_by_Vegards_law_A": 6.166, "mean_strain_in_plane_percent": -0.92, "strain_along_growth_axis_percent": 0.62, "mean_tensile_stress_in_plane_GPa": -0.8, "mean_bond_lengths_A": {"In–P": 2.572, "In–Sb": 2.783}, "band_gap_eV": {"HSE06": 0.657, "HSE06 with spin–orbit coupling": 0.529}, "HSE06_valleys_above_conduction_edge_eV": {"Γ": [0.0], "L": [0.84, 0.85, 0.71, 0.72], "X": [1.23, 1.23, 1.06], "Δ": [1.25, 1.25, 1.08]}, "splitting_of_top_two_valence_bands_from_its_parents_under_this_strain_eV": 0.065, "small_cells_own_highest_level_above_the_valence_edge_eV": 0.098, "structure_before_relaxing": {"cell_A": [[8.639, 0.0, 0.0], [0.0, 12.218, 0.0], [0.0, 0.0, 8.769]], "symbols": ["In", "P", "In", "P", "In", "Sb", "In", "P", "In", "P", "In", "P", "In", "Sb", "In", "Sb", "In", "P", "In", "P", "In", "P", "In", "Sb", "In", "P", "In", "Sb", "In", "Sb", "In", "Sb"], "positions_A": [[0.0, 0.0, 1.096], [0.0, 1.527, 3.288], [2.16, 3.054, 3.288], [2.16, 4.582, 1.096], [0.0, 0.0, 5.48], [0.0, 1.527, 7.673], [2.16, 3.054, 7.673], [2.16, 4.582, 5.48], [0.0, 6.109, 1.096], [0.0, 7.636, 3.288], [2.16, 9.164, 3.288], [2.16, 10.691, 1.096], [0.0, 6.109, 5.48], [0.0, 7.636, 7.673], [2.16, 9.164, 7.673], [2.16, 10.691, 5.48], [4.32, 0.0, 1.096], [4.32, 1.527, 3.288], [6.48, 3.054, 3.288], [6.48, 4.582, 1.096], [4.32, 0.0, 5.48], [4.32, 1.527, 7.673], [6.48, 3.054, 7.673], [6.48, 4.582, 5.48], [4.32, 6.109, 1.096], [4.32, 7.636, 3.288], [6.48, 9.164, 3.288], [6.48, 10.691, 1.096], [4.32, 6.109, 5.48], [4.32, 7.636, 7.673], [6.48, 9.164, 7.673], [6.48, 10.691, 5.48]]}, "structure_after_relaxing": {"cell_A": [[8.639, 0.0, 0.0], [0.0, 12.218, 0.0], [0.0, 0.0, 8.774]], "symbols": ["In", "P", "In", "P", "In", "Sb", "In", "P", "In", "P", "In", "P", "In", "Sb", "In", "Sb", "In", "P", "In", "P", "In", "P", "In", "Sb", "In", "P", "In", "Sb", "In", "Sb", "In", "Sb"], "positions_A": [[0.152, 0.005, 1.255], [0.048, 1.621, 3.223], [2.175, 3.073, 3.273], [2.179, 4.53, 1.151], [0.0, 0.168, 5.303], [0.025, 1.573, 7.716], [2.259, 3.23, 7.678], [2.188, 4.52, 5.414], [0.007, 5.929, 1.216], [0.053, 7.538, 3.231], [2.181, 9.047, 3.158], [2.202, 10.731, 1.212], [0.165, 6.076, 5.341], [0.066, 7.549, 7.713], [2.161, 9.351, 7.861], [2.185, 10.71, 5.428], [4.187, 0.134, 1.131], [4.278, 1.601, 3.253], [6.473, 2.933, 3.164], [6.457, 4.54, 1.184], [4.303, 0.286, 5.478], [4.256, 1.607, 7.735], [6.34, 3.096, 7.852], [6.467, 4.539, 5.447], [4.31, 5.958, 1.235], [4.27, 7.544, 3.228], [6.466, 8.881, 3.269], [6.459, 10.716, 1.172], [4.17, 6.108, 5.324], [4.264, 7.555, 7.713], [6.489, 9.181, 7.658], [6.441, 10.722, 5.375]]}}, "superlattice_before_relaxing": {"cell_A": [[8.639, 0.0, 0.0], [0.0, 12.218, 0.0], [0.0, 0.0, 34.681]], "symbols": ["Cd", "S", "Cd", "Se", "Cd", "Se", "Cd", "S", "Cd", "Se", "Cd", "Se", "Cd", "Se", "Cd", "Se", "Cd", "Se", "Cd", "Se", "Cd", "Se", "Cd", "Se", "Cd", "Se", "Cd", "Se", "Cd", "Se", "Cd", "Se", "Cd", "S", "Cd", "Se", "Cd", "Se", "Cd", "S", "Cd", "Se", "Cd", "Se", "Cd", "Se", "Cd", "Se", "Cd", "Se", "Cd", "Se", "Cd", "Se", "Cd", "Se", "Cd", "Se", "Cd", "Se", "Cd", "Se", "Cd", "Se", "In", "P", "In", "P", "In", "Sb", "In", "P", "In", "P", "In", "P", "In", "Sb", "In", "Sb", "In", "P", "In", "P", "In", "P", "In", "Sb", "In", "P", "In", "Sb", "In", "Sb", "In", "Sb", "In", "P", "In", "P", "In", "Sb", "In", "P", "In", "P", "In", "P", "In", "Sb", "In", "Sb", "In", "P", "In", "P", "In", "P", "In", "Sb", "In", "P", "In", "Sb", "In", "Sb", "In", "Sb"], "positions_A": [[0.005, 0.068, 1.133], [0.015, 1.552, 3.221], [2.1, 3.049, 3.272], [2.152, 4.559, 1.084], [8.639, 0.055, 5.293], [0.015, 1.543, 7.488], [2.156, 3.105, 7.434], [2.151, 4.566, 5.338], [0.003, 6.1, 1.069], [0.008, 7.622, 3.227], [2.16, 9.158, 3.212], [2.145, 10.718, 1.079], [0.061, 6.044, 5.353], [0.008, 7.624, 7.479], [2.155, 9.172, 7.496], [2.145, 10.715, 5.346], [4.315, 0.013, 1.075], [4.306, 1.561, 3.22], [6.542, 2.994, 3.217], [6.487, 4.567, 1.087], [4.321, 12.217, 5.35], [4.304, 1.552, 7.488], [6.483, 3.049, 7.492], [6.487, 4.577, 5.339], [4.316, 6.086, 1.075], [4.312, 7.62, 3.227], [6.479, 9.145, 3.217], [6.495, 10.716, 1.079], [4.257, 6.031, 5.348], [4.312, 7.621, 7.48], [6.484, 9.158, 7.491], [6.495, 10.714, 5.346], [0.005, 0.068, 9.699], [0.015, 1.552, 11.787], [2.1, 3.049, 11.838], [2.152, 4.559, 9.65], [8.639, 0.055, 13.859], [0.015, 1.543, 16.054], [2.156, 3.105, 16.0], [2.151, 4.566, 13.904], [0.003, 6.1, 9.635], [0.008, 7.622, 11.793], [2.16, 9.158, 11.778], [2.145, 10.718, 9.645], [0.061, 6.044, 13.92], [0.008, 7.624, 16.045], [2.155, 9.172, 16.062], [2.145, 10.715, 13.913], [4.315, 0.013, 9.641], [4.306, 1.561, 11.786], [6.542, 2.994, 11.783], [6.487, 4.567, 9.653], [4.321, 12.217, 13.916], [4.304, 1.552, 16.054], [6.483, 3.049, 16.058], [6.487, 4.577, 13.905], [4.316, 6.086, 9.641], [4.312, 7.62, 11.793], [6.479, 9.145, 11.784], [6.495, 10.716, 9.645], [4.257, 6.031, 13.914], [4.312, 7.621, 16.046], [6.484, 9.158, 16.057], [6.495, 10.714, 13.912], [0.152, 0.005, 18.387], [0.048, 1.621, 20.355], [2.175, 3.073, 20.405], [2.179, 4.53, 18.283], [0.0, 0.168, 22.435], [0.025, 1.573, 24.848], [2.259, 3.23, 24.81], [2.188, 4.52, 22.546], [0.007, 5.929, 18.348], [0.053, 7.538, 20.363], [2.181, 9.047, 20.291], [2.202, 10.731, 18.344], [0.165, 6.076, 22.473], [0.066, 7.549, 24.845], [2.161, 9.351, 24.993], [2.185, 10.71, 22.56], [4.187, 0.134, 18.263], [4.278, 1.601, 20.385], [6.473, 2.933, 20.296], [6.457, 4.54, 18.316], [4.303, 0.286, 22.61], [4.256, 1.607, 24.867], [6.34, 3.096, 24.984], [6.467, 4.539, 22.579], [4.31, 5.958, 18.367], [4.27, 7.544, 20.361], [6.466, 8.881, 20.401], [6.459, 10.716, 18.304], [4.17, 6.108, 22.456], [4.264, 7.555, 24.845], [6.489, 9.181, 24.79], [6.441, 10.722, 22.507], [0.152, 0.005, 27.161], [0.048, 1.621, 29.129], [2.175, 3.073, 29.179], [2.179, 4.53, 27.057], [0.0, 0.168, 31.209], [0.025, 1.573, 33.622], [2.259, 3.23, 33.584], [2.188, 4.52, 31.32], [0.007, 5.929, 27.122], [0.053, 7.538, 29.137], [2.181, 9.047, 29.065], [2.202, 10.731, 27.118], [0.165, 6.076, 31.247], [0.066, 7.549, 33.619], [2.161, 9.351, 33.767], [2.185, 10.71, 31.335], [4.187, 0.134, 27.037], [4.278, 1.601, 29.159], [6.473, 2.933, 29.07], [6.457, 4.54, 27.09], [4.303, 0.286, 31.384], [4.256, 1.607, 33.641], [6.34, 3.096, 33.758], [6.467, 4.539, 31.353], [4.31, 5.958, 27.141], [4.27, 7.544, 29.135], [6.466, 8.881, 29.175], [6.459, 10.716, 27.079], [4.17, 6.108, 31.231], [4.264, 7.555, 33.619], [6.489, 9.181, 33.564], [6.441, 10.722, 31.281]]}, "superlattice_after_relaxing": {"cell_A": [[8.639, 0.0, 0.0], [0.0, 12.218, 0.0], [0.0, 0.0, 34.681]], "symbols": ["Cd", "S", "Cd", "Se", "Cd", "Se", "Cd", "S", "Cd", "Se", "Cd", "Se", "Cd", "Se", "Cd", "Se", "Cd", "Se", "Cd", "Se", "Cd", "Se", "Cd", "Se", "Cd", "Se", "Cd", "Se", "Cd", "Se", "Cd", "Se", "Cd", "S", "Cd", "Se", "Cd", "Se", "Cd", "S", "Cd", "Se", "Cd", "Se", "Cd", "Se", "Cd", "Se", "Cd", "Se", "Cd", "Se", "Cd", "Se", "Cd", "Se", "Cd", "Se", "Cd", "Se", "Cd", "Se", "Cd", "Se", "In", "P", "In", "P", "In", "Sb", "In", "P", "In", "P", "In", "P", "In", "Sb", "In", "Sb", "In", "P", "In", "P", "In", "P", "In", "Sb", "In", "P", "In", "Sb", "In", "Sb", "In", "Sb", "In", "P", "In", "P", "In", "Sb", "In", "P", "In", "P", "In", "P", "In", "Sb", "In", "Sb", "In", "P", "In", "P", "In", "P", "In", "Sb", "In", "P", "In", "Sb", "In", "Sb", "In", "Sb"], "positions_A": [[0.006, 0.022, 1.199], [0.017, 1.438, 3.338], [2.114, 2.905, 3.319], [2.179, 4.402, 1.098], [8.642, -0.069, 5.396], [0.015, 1.446, 7.567], [2.159, 3.004, 7.481], [2.146, 4.455, 5.37], [0.008, 5.949, 1.103], [0.004, 7.506, 3.262], [2.168, 9.034, 3.256], [2.204, 10.732, 1.194], [0.064, 5.95, 5.413], [0.011, 7.517, 7.548], [2.158, 9.068, 7.565], [2.145, 10.593, 5.399], [4.304, 0.166, 0.841], [4.306, 1.421, 3.215], [6.53, 2.843, 3.31], [6.459, 4.419, 1.163], [4.317, 12.101, 5.37], [4.303, 1.439, 7.522], [6.478, 2.948, 7.554], [6.49, 4.475, 5.395], [4.309, 5.992, 1.151], [4.311, 7.5, 3.322], [6.467, 9.029, 3.246], [6.428, 10.726, 1.171], [4.253, 5.913, 5.44], [4.31, 7.512, 7.56], [6.482, 9.046, 7.522], [6.494, 10.599, 5.378], [0.008, -0.037, 9.769], [0.015, 1.445, 11.856], [2.106, 2.928, 11.893], [2.153, 4.447, 9.709], [8.647, -0.037, 13.938], [0.038, 1.522, 16.107], [2.157, 3.173, 16.211], [2.151, 4.43, 13.963], [0.007, 5.997, 9.711], [0.009, 7.521, 11.874], [2.164, 9.064, 11.856], [2.149, 10.615, 9.715], [0.073, 5.912, 13.981], [0.06, 7.5, 16.124], [2.164, 9.193, 16.238], [2.15, 10.619, 13.996], [4.313, -0.076, 9.704], [4.311, 1.442, 11.879], [6.54, 2.885, 11.851], [6.487, 4.462, 9.721], [4.319, 12.136, 14.051], [4.284, 1.519, 16.198], [6.485, 3.076, 16.257], [6.49, 4.454, 13.978], [4.313, 5.98, 9.721], [4.312, 7.518, 11.87], [6.477, 9.045, 11.776], [6.492, 10.624, 9.656], [4.248, 5.885, 13.956], [4.266, 7.493, 16.088], [6.482, 8.998, 15.977], [6.494, 10.627, 13.888], [0.127, 0.045, 18.332], [0.042, 1.723, 20.249], [2.171, 3.187, 20.367], [2.158, 4.654, 18.274], [-0.003, 0.271, 22.337], [0.025, 1.669, 24.761], [2.254, 3.333, 24.766], [2.192, 4.623, 22.509], [0.005, 6.045, 18.363], [0.047, 7.664, 20.342], [2.166, 9.167, 20.246], [2.162, 10.749, 18.243], [0.162, 6.165, 22.42], [0.064, 7.658, 24.779], [2.159, 9.457, 24.934], [2.19, 10.828, 22.511], [4.201, 0.03, 18.435], [4.283, 1.707, 20.367], [6.473, 3.064, 20.216], [6.483, 4.661, 18.232], [4.307, 0.406, 22.589], [4.259, 1.725, 24.824], [6.349, 3.199, 24.923], [6.464, 4.636, 22.52], [4.316, 6.032, 18.321], [4.27, 7.666, 20.278], [6.47, 9.012, 20.346], [6.484, 10.697, 18.143], [4.174, 6.215, 22.37], [4.265, 7.667, 24.763], [6.491, 9.293, 24.758], [6.435, 10.833, 22.47], [0.147, 0.116, 27.087], [0.046, 1.734, 29.058], [2.17, 3.199, 29.111], [2.176, 4.651, 26.994], [-0.006, 0.263, 31.125], [0.017, 1.562, 33.587], [2.243, 3.189, 33.371], [2.182, 4.665, 31.247], [0.005, 6.046, 27.057], [0.054, 7.654, 29.068], [2.182, 9.154, 28.997], [2.199, 10.843, 27.051], [0.158, 6.233, 31.199], [0.026, 7.625, 33.612], [2.153, 9.352, 33.626], [2.185, 10.817, 31.257], [4.189, 0.236, 26.965], [4.277, 1.726, 29.058], [6.474, 3.056, 28.994], [6.46, 4.657, 27.014], [4.315, 0.372, 31.233], [4.282, 1.664, 33.458], [6.368, 3.094, 33.533], [6.473, 4.689, 31.255], [4.312, 6.074, 27.065], [4.269, 7.649, 29.07], [6.465, 8.983, 29.17], [6.457, 10.817, 27.061], [4.176, 6.257, 31.197], [4.293, 7.632, 33.626], [6.485, 9.3, 33.62], [6.446, 10.809, 31.297]]}, "run_times": ["r²SCAN+rVV10 relaxation of a strained layer in VASP, 2 runs (32 atoms): 2,055 to 9,576 s each on 16 vCPUs (AMD EPYC).", "r²SCAN and HSE06 levels of a strained layer in VASP, 2 runs (32 atoms): 1,859 to 5,450 s each on 16 vCPUs (AMD EPYC).", "r²SCAN levels of a strained layer, without and with spin–orbit coupling, in VASP, 2 runs (32 atoms): 751 to 1,042 s each on 16 vCPUs (AMD EPYC).", "r²SCAN relaxation of the superlattice in VASP (128 atoms): 4,171 s on 60 vCPUs (AMD EPYC)."]}